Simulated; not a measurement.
{"formula": "Y6SnS4", "space_group": "Cmcm", "property": "relaxed structure and formation energy", "method": {"name": "r²SCAN", "program": "dft", "known_error": "On compounds other than oxides and halides in our tests, it missed measured formation enthalpies by 0.06 eV per atom and volumes by 1.6% on average. Its competing phases and elements may have used any of our builds. Put on one zero, their energies agreed within 0.13 meV per atom in nine of ten, but about one magnetic run in fifty ended in another state."}, "notes": ["A learned potential took the relaxation's first steps, and DFT finished it. No distortion of lower symmetry was looked for, except any that an order of spins or orbitals brings, so the crystal may be unstable against one.", "The values with spin–orbit coupling rest on a further run, with no atom moved. All the others leave it out.", "The hull is built from a list of measured and predicted phases of these elements, in the same method. Most of those were relaxed by a learned potential and then loosely by DFT, which in a few left the potential's cell as it was.", "In our tests the cohesive energies of 22 transition metals missed by 0.4 eV per atom on average, and a compound carries its elements' errors in proportion.", "The states at the Fermi level are averaged over about 0.1 eV.", "A label such as Y1 counts that element's sites, in the structure's order.", "The formation energy is relative to hcp Y (ferromagnetic in r²SCAN, unlike the real metal; the moments lower that metal by about 40 meV per Y atom), grey Sn and orthorhombic S₈.", "Our list of phases has no other structure of this formula, so none was compared."], "values": {"formation_energy_eV_per_atom": -1.852, "energy_above_hull_meV_per_atom": 11, "cohesive_energy_eV_per_atom": 5.47, "band_gap_eV": 0.0, "states_at_fermi_level_per_eV_per_atom": 0.41, "unenhanced_sommerfeld_coefficient_mJ_per_K2_per_mol_of_atoms": 0.96, "density_g_per_cm3": 5.0, "volume_Å3_per_atom": 23.54, "magnetic_order": "none", "formation_energy_with_spin_orbit_eV_per_atom": -1.853, "band_gap_with_spin_orbit_eV": 0.0, "states_at_fermi_level_with_spin_orbit_per_eV_per_atom": 0.41, "dimensions_of_bonding": 3, "is_polar": false, "nearest_neighbours_Å": {"Y–S": 2.68, "Y–Sn": 3.05}, "neighbours": {"Y1": "6 S (2 at 2.71 and 4 at 2.80 Å) [YS₆ octahedron]", "Y2": "2 S at 2.68 Å (143° apart) and 2 Sn at 3.05 Å", "Y3": "5 S (1 at 2.75, 2 at 2.77 and 2 at 2.79 Å) and 1 Sn at 3.56 Å [YS₅ square pyramid]", "Y4": "3 S (1 at 2.71 and 2 at 2.78 Å), 2 Sn at 3.13 Å and 1 Y at 3.56 Å", "Sn": "8 Y (2 at 3.05, 4 at 3.13 and 2 at 3.56 Å) [1 more Y at 4.18 Å]", "S1 and S2": "6 Y at 2.68 to 2.80 Å"}, "lowest_mixture_of_other_formulas": [{"formula": "Y6S5", "space_group": "C2/m", "share_of_atoms": 0.667, "formation_energy_eV_per_atom": -2.068, "structure_is_from": "Alexandria"}, {"formula": "Y5Sn3S", "space_group": "P6_3/mcm", "share_of_atoms": 0.273, "formation_energy_eV_per_atom": -1.273, "structure_is_by_analogy": true}, {"formula": "YS", "space_group": "Fm-3m", "share_of_atoms": 0.061, "formation_energy_eV_per_atom": -2.264, "structure_is_from": "the Materials Project"}], "energy_above_that_mixture_meV_per_atom": 11}, "structure": {"cell": {"a": 4.033, "b": 12.927, "c": 19.87}, "sites": [["Y", "4a", 0, 0, 0], ["Y", "4c", 0, 0.1604, 0.25], ["Y", "8f", 0, 0.2691, 0.5847], ["Y", "8f", 0, 0.4601, 0.1603], ["Sn", "4c", 0, 0.8371, 0.25], ["S", "8f", 0, 0.0953, 0.1218], ["S", "8f", 0, 0.363, 0.0395]], "relaxed_in": "r²SCAN", "before_relaxation": {"source": "a calculated one from the Alexandria database", "space_group": "Cmcm", "cell": {"a": 3.971, "b": 13.067, "c": 20.065}, "sites": [["Y", "4a", 0, 0, 0], ["Y", "4c", 0, 0.1539, 0.25], ["Y", "8f", 0, 0.2711, 0.585], ["Y", "8f", 0, 0.4589, 0.1587], ["Sn", "4c", 0, 0.8345, 0.25], ["S", "8f", 0, 0.0933, 0.1219], ["S", "8f", 0, 0.3618, 0.039]]}}, "notes_on_the_results": {"notes": ["Through its 2 to 6 S, each Y shares edges with 0 to 12 Y, and corners with 6 to 10 Y (Y–S–Y 86 to 179°). That count leaves out Sn.", "No lower state came from starting with parallel spins. The first, coarse run had moments, which died in the relaxation."]}, "run_times": {"relaxation_and_ground_state": ["The learned potential PET-MAD, first guess at the structure, which DFT may not use (22 atoms): 14 s on 4 vCPUs (AMD EPYC).", "r²SCAN single point (22 atoms, 24 k-points, spin-polarised): 37 s on 4 vCPUs (AMD EPYC).", "r²SCAN single point, 4 runs (22 atoms): from 9 s (96 k-points, light settings) to 30 s (96 k-points, spin-polarised, light settings) on 16 vCPUs (AMD EPYC), summing to 72 s.", "r²SCAN relaxation, 2 runs (22 atoms, 80 k-points, spin-polarised, 7 steps): 52 to 63 s each on 16 vCPUs (AMD EPYC).", "r²SCAN single point with band energies (22 atoms, 80 k-points, bands at 112 k-points): 31 s on 16 vCPUs (AMD EPYC).", "r²SCAN single point with density of states (22 atoms, 54 k-points, 432-point k-mesh for the density of states): 20 s on 16 vCPUs (AMD EPYC).", "r²SCAN+SOC single point with density of states (22 atoms, 54 k-points, 432-point k-mesh for the density of states): 82 s on 16 vCPUs (AMD EPYC).", "Together these used 89 vCPU-minutes."]}}